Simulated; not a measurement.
{"series": "Decomposition of MF6 in the gas", "what_changes": "the metal M", "about": "These values are gathered from the members' own records, and the series may have further members that aren't given here. A pair of members is compared in the methods that have both. The methods disagree on it if two put it in opposite orders, each by more than any stated margin, and it's otherwise too close to tell if one is within that margin. Signs are counted likewise. A percentage is null where the mean size is within the margin. Agreement between methods doesn't show that they're right.", "quantities": [{"quantity": "log10 of the forward rate per second of the first step of decomposition, or of a ceiling on it, at 300 °C", "methods_and_checks": ["Single points in Gaussian bases in the DFT code, on PBE0-D3(BJ) structures, for the single steps that a search with the learned potential OrbMol-v2 found likeliest. Saddles have transition-state theory's rates, and bonds that break without one a ceiling, from rejoining at every collision. The rates are for 10 Pa of the vapour in 100 Pa of N2, and are forward ones alone, so less is lost where the products rejoin. Surfaces, chains and routes of several steps aren't counted, and can be far faster. Against 5 measured rates of silanes' and aluminium alkyls' eliminations at high pressure, the rates were off by a mean factor of 18.1 in ωB97M-V, 19.8 in PBE0-D3(BJ) and 86.0 in r²SCAN-D4. As free-energy barriers, in ωB97M-V, 8 differences between them of over 0.2 eV (0.68 on average) were 29% off, and 100% had the right sign. So ωB97M-V missed our pass mark (tenfold, with differences under 50% off and 85% right in sign). No transition metal's rate was checked, nor the slowing at low pressure."], "members": [{"member": "MoF6", "note": "In ωB97M-V at 300 °C the fastest is MoF6 → MoF5 + F, which has only a ceiling. It's for single molecules, with no oligomer counted.", "ωB97M-V": -12.8, "PBE0-D3(BJ)": -13.2, "r²SCAN-D4": -18.2, "ωB97M(2)": -14.5, "CCSD(T)": -13.2}, {"member": "RhF6", "note": "In ωB97M-V at 300 °C the fastest is RhF6 → RhF5 + F, which has only a ceiling. It's for single molecules, with no oligomer counted. Its own record has doubts.", "ωB97M-V": 1.2, "PBE0-D3(BJ)": -0.8, "r²SCAN-D4": -6.3, "ωB97M(2)": -0.9, "CCSD(T)": 0.7}, {"member": "WF6", "note": "In ωB97M-V at 300 °C the fastest is WF6 → WF5 + F, which has only a ceiling. It's for single molecules, with no oligomer counted.", "ωB97M-V": -24.4, "PBE0-D3(BJ)": -24.7, "r²SCAN-D4": -28.7, "ωB97M(2)": -25.5, "CCSD(T)": -25.7}, {"member": "IrF6", "note": "In ωB97M-V at 300 °C the fastest is IrF6 → IrF5 + F, which has only a ceiling. It's for single molecules, with no oligomer counted.", "ωB97M-V": -7.4, "PBE0-D3(BJ)": -9.2, "r²SCAN-D4": -14.2, "ωB97M(2)": -8.3, "CCSD(T)": -8.0}, {"member": "PtF6", "note": "In ωB97M-V at 300 °C the fastest is PtF6 → PtF5 + F, which has only a ceiling. It's for single molecules, with no oligomer counted. Its own record has doubts.", "ωB97M-V": -0.1, "PBE0-D3(BJ)": -1.9, "r²SCAN-D4": -6.4, "ωB97M(2)": -1.3, "CCSD(T)": -0.2}], "agreement": {"margin": 0.5, "all methods": {"on_each_member's_sign": {"agree": 3, "disagree": 1, "too_close_to_tell": 1}, "on_each_pair's_order": {"agree": 9, "disagree": 0, "too_close_to_tell": 1}}, "PBE0-D3(BJ) against ωB97M-V": {"on_each_member's_sign": {"agree": 3, "disagree": 1, "too_close_to_tell": 1}, "on_each_pair's_order": {"agree": 10, "disagree": 0}, "mean_difference": -1.26, "mean_absolute_difference_as_percent_of_the_mean_size": 13.7, "mean_absolute_difference_in_changes_between_members_as_percent_of_their_mean_size": 7.5}, "r²SCAN-D4 against ωB97M-V": {"on_each_member's_sign": {"agree": 3, "disagree": 1, "too_close_to_tell": 1}, "on_each_pair's_order": {"agree": 9, "disagree": 0, "too_close_to_tell": 1}, "mean_difference": -6.06, "mean_absolute_difference_as_percent_of_the_mean_size": 66.0, "mean_absolute_difference_in_changes_between_members_as_percent_of_their_mean_size": 12.2}, "ωB97M(2) against ωB97M-V": {"on_each_member's_sign": {"agree": 3, "disagree": 1, "too_close_to_tell": 1}, "on_each_pair's_order": {"agree": 9, "disagree": 0, "too_close_to_tell": 1}, "mean_difference": -1.4, "mean_absolute_difference_as_percent_of_the_mean_size": 15.3, "mean_absolute_difference_in_changes_between_members_as_percent_of_their_mean_size": 4.7}, "CCSD(T) against ωB97M-V": {"on_each_member's_sign": {"agree": 4, "disagree": 0, "too_close_to_tell": 1}, "on_each_pair's_order": {"agree": 10, "disagree": 0}, "mean_difference": -0.58, "mean_absolute_difference_as_percent_of_the_mean_size": 6.3, "mean_absolute_difference_in_changes_between_members_as_percent_of_their_mean_size": 4.1}}}]}